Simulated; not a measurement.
{"material": "AuAl with Pd on 1 of 12 Au sites", "family": "alloyed compounds of solder joints and wire bonds", "design": {"compound": "AuAl", "pad_additive": "Pd", "pad_percent": 10, "solder_additive": "none", "solder_percent": 20}, "formula": "Au11PdAl12", "started_from": "a structure of the plain compound from a list of calculated crystals, which a learned potential may have relaxed", "space_group_of_that_start": "P2_1/m", "method": "r²SCAN, at 0 K, with the cell and atoms relaxed and without spin–orbit coupling", "check_against_measurements": {"summary": "For plain compounds the change of volume passed its check against diffraction, where differences between two missed by 1.6 percentage points (root mean square, 106 crystals), or 2.1 for those of Fe and Co (19). So did an additive's effect on it in alloys without Fe or Co, missing by 0.8 in 10 series. The heat was compared with calorimetry on 52 crystals, and on 11 additions, whose effects it missed by 3.7 kJ for each mole of atoms, against a bar of 2.5, and the energy above rivals is unchecked.", "properties": {"change of volume": {"bar": "missed, with an error in an additive's effect of 1.01 percentage points in alloys with Fe or Co, the only ones that missed, against a bar of 1 and 1.7 for predicting no change", "least_change_taken_as_resolved": "2.2 percentage points"}, "heat of reaction": {"bar": "missed, with an error in a change of 11 kJ for each mole of atoms, against a bar of 8 and 27 for predicting no change", "least_change_taken_as_resolved": "11.1 kJ/mol of atoms"}}}, "warnings": "The compound is in the lowest of the ordered structures that were tried, which isn't always the one that is known, and it may form only when hot or under pressure. Most measured compounds of Cu, Ni, Fe and Co give out more heat than is calculated, so a positive heat needn't mean that one doesn't form. The rivals are the elements and a list of binary compounds, calculated in the same way, with no solid solutions or ternary compounds. Phonons aren't tested.", "volume_change_on_forming_from_the_solid_elements_percent": 2.79, "heat_of_formation_kJ_per_mole_of_atoms": -42.75, "energy_above_its_rivals_kJ_per_mole_of_atoms": 0.55, "rivals_lowest_mixture_by_shares_of_the_atoms": {"AuAl": 0.917, "PdAl": 0.083}, "largest_move_of_an_atom_on_relaxing_angstrom": 0.11, "largest_strain_of_the_cells_shape_percent": 2.4, "passes_the_test_of_stability": true, "test_of_stability": "On relaxing, no atom moves by over 0.6 Å and the cell's shape strains by at most 12%. The crystal also lies at most 5 kJ for each mole of atoms above its rivals, or, if the compound without additives already lies above its own rivals, at most 5 kJ more than that.", "volume_cubic_angstrom_per_atom": 17.081, "density_g_per_cm3": 10.519, "structure_before_relaxing": {"cell_angstrom": [[7.1874, 0.0, 0.0], [-1.79, 6.9636, 0.0], [-2.1016, -3.9419, 8.2618]], "symbols": ["Al", "Al", "Al", "Al", "Au", "Au", "Au", "Au", "Al", "Al", "Al", "Al", "Au", "Au", "Au", "Au", "Al", "Al", "Al", "Al", "Au", "Au", "Au", "Pd"], "fractional_positions": [[0.01381, 0.43598, 0.83608], [0.65285, 0.56402, 0.83059], [0.22721, 0.07262, 0.5477], [0.43946, 0.92738, 0.11896], [0.32014, 0.69027, 0.81006], [0.34653, 0.30973, 0.8566], [0.02225, 0.8114, 0.01957], [0.64442, 0.1886, 0.64709], [0.68048, 0.43598, 0.50275], [0.31952, 0.56402, 0.49725], [0.89388, 0.07262, 0.21437], [0.10612, 0.92738, 0.78563], [0.9868, 0.69027, 0.47673], [0.0132, 0.30973, 0.52327], [0.68891, 0.8114, 0.68624], [0.31109, 0.1886, 0.31376], [0.34715, 0.43598, 0.16941], [0.98619, 0.56402, 0.16392], [0.56054, 0.07262, 0.88104], [0.77279, 0.92738, 0.4523], [0.65347, 0.69027, 0.1434], [0.67986, 0.30973, 0.18994], [0.35558, 0.8114, 0.35291], [0.97775, 0.1886, 0.98043]]}, "structure_after_relaxing": {"cell_angstrom": [[7.0799, -0.0209, 0.1371], [-1.7838, 6.9914, -0.0699], [-1.9012, -3.9914, 8.2714]], "symbols": ["Al", "Al", "Al", "Al", "Au", "Au", "Au", "Au", "Al", "Al", "Al", "Al", "Au", "Au", "Au", "Au", "Al", "Al", "Al", "Al", "Au", "Au", "Au", "Pd"], "fractional_positions": [[0.01169, 0.42283, 0.83919], [0.65519, 0.57413, 0.83416], [0.22692, 0.07624, 0.54829], [0.44065, 0.92383, 0.11637], [0.31368, 0.68851, 0.8083], [0.34668, 0.31207, 0.85823], [0.02483, 0.8118, 0.01731], [0.64321, 0.18883, 0.65143], [0.6762, 0.42696, 0.50028], [0.32396, 0.57259, 0.49947], [0.89448, 0.0754, 0.21211], [0.10569, 0.93263, 0.7888], [0.9866, 0.69053, 0.47839], [0.01376, 0.31273, 0.52306], [0.69418, 0.81269, 0.68585], [0.30776, 0.18813, 0.31075], [0.33526, 0.42431, 0.16104], [0.99009, 0.56461, 0.16239], [0.56599, 0.07522, 0.88422], [0.7751, 0.92795, 0.45157], [0.65262, 0.688, 0.14513], [0.68414, 0.312, 0.18987], [0.35867, 0.81357, 0.35198], [0.97261, 0.18428, 0.98171]]}, "additives_sites": "One ordered arrangement, the lowest that the learned potential PET-MAD found on relaxing candidates. It also gave the starting volume.", "unused_percentage": "Where the design's additive is \"none\", nothing is added, and the percentage beside it has no effect.", "run_times": ["search of arrangements with the learned potential PET-MAD (24 atoms): 16 s on 16 vCPUs (Intel Xeon).", "r²SCAN relaxation of the cell, 2 runs (24 atoms): 218 to 471 s each on 16 vCPUs (AMD EPYC).", "r²SCAN bands in the DFT code (24 atoms): 109 s on 16 vCPUs (AMD EPYC)."]}